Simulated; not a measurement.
{"formula": "Ca2TiSiO6", "space_group": "Fm-3m", "property": "electric field gradients and quadrupole couplings", "method": {"name": "r²SCAN", "program": "dft", "known_error": "In our tests on 74 crystals, 83 quadrupole couplings of various elements lay typically 10% from the measured ones, and within 25% four times in five, though small ones can be far off."}, "notes": ["The gradients are for atoms at rest. Vzz is the tensor's principal value of largest size. A coupling is the size of eQVzz/h, for the isotope's tabulated quadrupole moment Q (Stone, IAEA, INDC(NDS)-0833, 2021).", "The remaining notes are on the crystal's structure and ground state.", "The measured crystal that matches it was made under high pressure, and may be only metastable at normal pressure.", "The gap in r²SCAN is typically 20 to 30% too narrow, by our tests."], "values": {"sites": {"Ca": {"Vzz_1e21_V_per_m2": 0.0}, "Ti": {"Vzz_1e21_V_per_m2": 0.0}, "Si": {"Vzz_1e21_V_per_m2": 0.0}, "O": {"Vzz_1e21_V_per_m2": 4.97, "asymmetry": 0.0, "Vzz_axis": "along ⟨100⟩ (along its bonds to Si and Ti)", "isotope": "17O", "quadrupole_coupling_size_MHz": 3.08, "highest_NQR_line_MHz": 0.923}}}, "structure": {"cell": {"a": 7.413}, "sites": [["Ca", "8c", 0.25, 0.25, 0.25], ["Ti", "4a", 0, 0, 0], ["Si", "4b", 0.5, 0.5, 0.5], ["O", "24e", 0.2605, 0, 0]], "relaxed_in": "r²SCAN", "starting_structure": "a measured one from the Crystallography Open Database"}, "ground_state": {"method": "r²SCAN", "program": "dft", "energy_above_hull_meV_per_atom": 82, "magnetic_order": "none"}, "notes_on_the_results": {"notes": ["By Löwdin's projections, O's p orbital along the axis of Vzz holds 1.60 electrons, and the two across it 1.74 each on average. These counts move charge from anions to cations, so they compare only between sites with like neighbours, and to about 0.03 electron. So small an imbalance says little about the gradient."]}, "run_times": {"this_property": ["r²SCAN single point with electric field gradients (10 atoms, 7×7×7 k-mesh): 2 s on 4 vCPUs (AMD EPYC).", "r²SCAN single point (10 atoms, 7×7×7 k-mesh): 2 s on 4 vCPUs (AMD EPYC).", "Together these used 16 vCPU-seconds."]}}